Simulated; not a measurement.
{"formula": "Ba5P5I3", "space_group": "C2/m", "property": "plasma frequency and Fermi velocity", "method": {"name": "r²SCAN+rVV10", "program": "The DFT code and BoltzTraP2 26.3.1", "known_error": "In our tests on 28 metals, its plasma frequencies missed the measured ones by 13% in the median and were mostly too high, most of all in the magnets Fe and FeSn, at 1.7 and 2.6 times the measured."}, "notes": ["BoltzTraP2 interpolated the bands from 195 irreducible k-points. The sums over the Fermi surface are at 300 K, without spin–orbit coupling. The plasma frequency is Drude's, unscreened. All electrons are taken to have one mean free path λ, which isn't calculated. Correlations that make electrons heavier are left out."], "caution": "Some of these results are doubtful; see the notes after them.", "structure": {"cell": {"a": 42.621, "b": 4.548, "c": 9.428, "beta": 92.5}, "sites": [["Ba", "4i", 0.0413, 0, 0.3492], ["Ba", "4i", 0.0594, 0, 0.794], ["Ba", "4i", 0.2604, 0, 0.2243], ["Ba", "4i", 0.3422, 0, 0.9506], ["Ba", "4i", 0.3612, 0, 0.4155], ["P", "4i", 0.1303, 0, 0.8262], ["P", "4i", 0.1797, 0, 0.7835], ["P", "4i", 0.2093, 0, 0.9746], ["P", "4i", 0.436, 0, 0.4415], ["P", "4i", 0.4854, 0, 0.3959], ["I", "4i", 0.1245, 0, 0.2979], ["I", "4i", 0.29, 0, 0.605], ["I", "4i", 0.4494, 0, 0.932]], "relaxed_in": "r²SCAN+rVV10", "starting_structure": "a measured one from the Crystallography Open Database"}, "values": {"plasma_frequency_eV": 1.27, "rms_fermi_velocity_1e5_m_per_s": 3.94, "resistivity_times_mean_free_path_1e-16_ohm_m2": 123, "lowest_plasma_frequency_eV": 0.06, "highest_plasma_frequency_eV": 2.08, "resistivity_times_mean_free_path_along_best_axis_1e-16_ohm_m2": 45.4, "resistivity_times_mean_free_path_along_worst_axis_1e-16_ohm_m2": null}, "ground_state": {"method": "r²SCAN+rVV10", "program": "dft", "energy_above_hull_meV_per_atom": 0, "magnetic_order": "none"}, "notes_on_the_results": {"notes": ["The plasma frequency is 2.08 eV along b, 0.68 at 12° from [101] and 0.06 at 22° from c, with a root mean square of 1.27. On their own k-mesh, these sums have 0.14 states per eV and atom at the Fermi level.", "The resistivity times λ is 45.4 × 10⁻¹⁶ Ω m² along b, 418 at 12° from [101] and 51000 at 22° from c, with a harmonic mean of 123. A product of over 999 isn't given as a value, since it is only rough, and the k-mesh's noise can make it far too low.", "A plasma frequency under 0.2 eV may be mostly the k-mesh's noise."]}, "run_times": {"this_property": ["r²SCAN+rVV10 single point with band energies, 5 runs (26 atoms, 75 k-points): from 34 s (bands at 31 k-points) to 3.2 min (bands at 320 k-points) on 16 vCPUs (AMD EPYC), summing to 9.7 min.", "BoltzTraP2, band interpolation and Boltzmann transport, 3 runs (26 atoms, 3 bands): from 2 s (31 irreducible k-points) to 2 s (195 irreducible k-points) on 4 vCPUs, summing to 6 s.", "Together these used 2.6 vCPU-hours."]}}